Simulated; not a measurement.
{"formula": "CoFe3(PO4)4", "space_group": "Pm", "property": "magnetic ground state among collinear orders", "method": {"name": "r²SCAN+U (U = 2.3 eV on Co and 2.5 eV on Fe)", "program": "dft", "known_error": "On oxides and halides with a U in our tests, it told rightly whether a magnet has a net moment or is an antiferromagnet in 158 of 184, missed measured ordered moments by 0.3 μB on average, and gave an order to 10 of 11 that really have none. Its competing phases and elements may have used any of our builds. Put on one zero, their energies agreed within 0.13 meV per atom in nine of ten, but about one magnetic run in fifty ended in another state."}, "notes": ["The moments are spins alone, and a site's is that within a sphere whose radius is about 0.4 of its atom's shortest bond.", "A label such as Fe1 counts that element's sites, in the structure's order.", "In our tests on oxides, the gap in r²SCAN with a U missed measured ones by 0.5 eV on average, and was about as often too wide as too narrow."], "caution": "Some of these results are doubtful; see the notes after them.", "values": {"magnetic_order": "ferrimagnetic", "kind_of_order_is_decided_in_this_method": false, "net_moment_μB_per_formula_unit": 1.0, "magnetisation_T": 0.043, "site_moments_μB": {"Co": -2.99, "Fe1": -3.97, "Fe2": 3.98, "Fe3": 3.96, "O1": -0.1, "O2": -0.15, "O3": -0.09, "O4": -0.14, "O5": 0.09, "O6": 0.08, "O7": 0.09, "O8": 0.09}, "list_of_orders": [{"order": "the ground state's order (spins opposed in all of the Co–Fe2 pairs at 3.79 Å, all at 3.82 Å, none of the Co–Fe1 pairs at 5.24 Å and none of the Fe2–Fe3 pairs at 5.24 Å)", "energy_meV_per_magnetic_atom": -49}, {"order": "spins opposed in all of the Co–Fe2 pairs at 3.79 Å, all at 3.82 Å, none of the Co–Fe1 pairs at 5.24 Å and all of the Fe2–Fe3 pairs at 5.24 Å", "energy_meV_per_magnetic_atom": -49}, {"order": "spins opposed in all of the Co–Fe2 pairs at 3.79 Å, all at 3.82 Å, all of the Co–Fe1 pairs at 5.24 Å and none of the Fe2–Fe3 pairs at 5.24 Å", "energy_meV_per_magnetic_atom": -48}, {"order": "Co opposed to Fe (spins opposed in all of the Co–Fe2 pairs at 3.79 Å, all at 3.82 Å, all of the Co–Fe1 pairs at 5.24 Å and none of the Fe2–Fe3 pairs at 5.24 Å)", "energy_meV_per_magnetic_atom": -27}, {"order": "parallel spins", "energy_meV_per_magnetic_atom": 0}]}, "structure": {"cell": {"a": 4.805, "b": 5.815, "c": 9.789, "beta": 90.51}, "sites": [["Co", "1a", -0.0262, 0, 0.0121], ["Fe", "1a", 0.3828, 0, 0.5113], ["Fe", "1b", 0.4803, 0.5, 0.0563], ["Fe", "1b", 0.8857, 0.5, 0.5593], ["P", "1a", 0.53, 0, 0.1884], ["P", "1a", 0.8349, 0, 0.6925], ["P", "1b", 0.0385, 0.5, 0.8785], ["P", "1b", 0.3293, 0.5, 0.3778], ["O", "1a", 0.1445, 0, 0.6678], ["O", "1a", 0.2159, 0, 0.1616], ["O", "1a", 0.5839, 0, 0.341], ["O", "1a", 0.7779, 0, 0.8458], ["O", "1b", 0.0958, 0.5, 0.7261], ["O", "1b", 0.268, 0.5, 0.2261], ["O", "1b", 0.64, 0.5, 0.4043], ["O", "1b", 0.7282, 0.5, 0.903], ["O", "2c", 0.1888, 0.2945, 0.9508], ["O", "2c", 0.1829, 0.2948, 0.4528], ["O", "2c", 0.6767, 0.2059, 0.1165], ["O", "2c", 0.6849, 0.2047, 0.6188]], "relaxed_in": "r²SCAN+U (U = 2.3 eV on Co and 2.5 eV on Fe)", "starting_structure": "a calculated one from the Materials Project"}, "ground_state": {"method": "r²SCAN+U", "program": "dft", "energy_above_hull_meV_per_atom": 20}, "notes_on_the_results": {"notes": ["By their coarse meshes of k-points, the list's energies can be several meV off.", "Spins are opposed in all of the Co–Fe2 pairs at 3.78 Å and in all of the Fe1–Fe3 pairs at 3.80 Å.", "This is the lowest state found from 37 collinear starts. The list's distances and energies, per Co or Fe atom, are from rougher runs with fewer k-points, on the structure relaxed from parallel spins. With the two compared states relaxed and with the full k-points, this state lies 51 meV per Co or Fe atom below parallel spins. The list leaves out further states, from −48 up.", "The electrons with a U may settle in several states, and this is the lowest that a search found in this cell."]}}